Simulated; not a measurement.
{"formula": "RbHgIrCl6", "space_group": "P312", "property": "refractive index and optical absorption", "method": {"name": "r²SCAN+rVV10 by independent particles, moved to HSE06's gap, without excitons, local fields, phonons or spin–orbit coupling", "program": "dft", "known_error": "In our tests on 54 crystals with direct gaps over 1.2 eV, it missed the refractive index measured below the gap by 3% on average, while Abbe numbers were about a quarter too high, and absorption near the edge was often only half the measured."}, "notes": ["If p, d or f levels of Hg and Ir form a band edge, spin–orbit coupling mixes them, which can brighten a weak or forbidden transition, though not one that parity forbids.", "If this gap lies between the filled and the empty d levels of Ir, excitations within that shell can absorb light far below it.", "The onsets share the error of HSE06's gap. We have no test on such crystals, and in our tests on nine compounds of Pd, Pt or Ir without moments, none an oxide, fluoride or chloride, HSE06 missed the measured gap by 0.3 eV on average, either way.", "The remaining notes are on the crystal's structure and ground state.", "In our tests on compounds of Rh, Ir, Pd, Pt or Au with oxygen or a halogen, the gap in r²SCAN+rVV10 was typically 30 to 50% narrower than HSE06's, which may itself be too wide.", "With spin–orbit coupling a gap in r²SCAN+rVV10 is usually too narrow, so it needn't be nearer the real one than the gap without."], "caution": "Some of these results are doubtful; see the notes after them.", "structure": {"cell": {"a": 6.619, "c": 6.986}, "sites": [["Rb", "1a", 0, 0, 0], ["Hg", "1d", "1/3", "2/3", 0.5], ["Ir", "1f", "2/3", "1/3", 0.5], ["Cl", "6l", 0.383, 0.0401, 0.6942]], "relaxed_in": "r²SCAN+rVV10", "starting_structure": "a calculated one from the Alexandria database"}, "values": {"refractive_index_at_long_wavelengths": 1.89, "electronic_permittivity": 3.55, "refractive_index_at_589_nm": 1.95, "refractive_index_at_589_nm_by_polarisation": {"across c": 2.0, "along c": 1.85}, "birefringence_at_long_wavelengths": 0.112, "birefringence_at_589_nm": 0.152, "abbe_number": 16, "onset_of_direct_absorption_at_1_per_μm_eV": 3.57, "onset_above_band_gap_eV": 0.19, "onset_of_direct_absorption_at_10_per_μm_eV": 3.64, "direct_absorption_at_589_nm_per_μm": 0, "efficiency_of_an_ideal_solar_cell_0.5_μm_thick_by_direct_absorption_percent": 0.9}, "ground_state": {"method": "r²SCAN+rVV10", "program": "dft", "energy_above_hull_meV_per_atom": 29, "magnetic_order": "none"}, "notes_on_the_results": {"notes": ["Every transition is moved up by 0.99 eV, which makes the least direct gap 3.57 eV, as in HSE06. The band gap in HSE06 is 3.38 eV, and without phonons nothing is absorbed between the two.", "The transition across r²SCAN+rVV10's least direct gap, at Γ, is weak: its Kane energy 2|p|²/m is 0.29 eV, as a mean over polarisations (0.43 across c and 0.00 along c). That is summed over the 2 transitions within about 0.03 eV of the lowest. The first transition at that point whose mean Kane energy is 1 eV or more lies 1.81 eV higher. But absorption is strong just above that gap, so the transition across the least direct gap doesn't describe the edge.", "The polarisations' onsets lie close together: their spread, from where one reaches 1 per μm to where all do, is 0.06 eV.", "Up to 11 eV, the mean ε₂, smoothed by 0.1 eV, has 5 peaks, of which the lowest in energy and the most prominent are 4.0 at 3.8 eV, 7.0 at 6.1 eV, 5.8 at 7.2 eV and 3.2 at 10.4 eV.", "Spin–orbit coupling, which is left out, narrows the least direct gap by 0.25 eV, and may move the onsets by as much."]}, "run_times": {"this_property": ["HSE06 single point with band energies (9 atoms, 4×4×4 k-mesh, bands at 3 k-points): 55 s on 16 vCPUs (Intel Xeon).", "r²SCAN+rVV10 single point with independent-particle optics (9 atoms, 81 k-points, 97 bands, k·p interpolation between the k-points): 43 s on 4 vCPUs (Intel Xeon).", "r²SCAN+rVV10 single point with independent-particle optics (9 atoms, 81 k-points, 1 k-point for the optics, 26 empty bands): 52 s on 4 vCPUs (Intel Xeon).", "Together these used 21 vCPU-minutes."]}}